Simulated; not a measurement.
{"material": "Os(0001) on BaO-ended BaSnO₃(001) (cubic perovskite structure)", "family": "metal films on oxides and halides", "design": {"metal": "Os(0001)", "substrate": "BaSnO3(001):BaO"}, "interface": "Os(0001) on BaO-ended BaSnO₃(001) (cubic perovskite structure)", "metal_structure": "hcp", "model": "A clean film on a clean face, at 0 K. It is strained to a common cell with at least six of its atoms to a layer, and never to a smaller one or a multiple of that, even where the two lattices match, so it usually meets the face at many different sites. The work of adhesion is the work to part them, or twice the metal's surface energy if that is less. The contact angle follows from it by the Young–Dupré equation.", "method": "r²SCAN+rVV10 with PAW at 450 eV, in the DFT code. The learned potential PET-MAD searched for the face's reconstruction and the film's placing, and DFT relaxed the lowest that it found, with the ceramic's lower half held and the film's outer layers rigid. There is no dipole correction. Each material's crystal and surface energy, and an insulator's band edges, were calculated once beforehand, and aren't among this design's timed runs.", "check_against_measurements": {"summary": "The work of adhesion was compared with published wetting, mostly read at second hand (Harding 1970, Ogino 1973, Li 1992, Gladkikh 2015, and others). Nearly all is of liquid drops, whose works were divided by 0.78, the median ratio of the liquids' measured tensions to the calculated surface energies. On 46 pairs, changes were 0.73 J/m² off, against 0.84 for predicting none, but changes of substrate alone were no better than predicting none, and Fe, Co and Ni on silica came out about 1 J/m² too low. So the least change is supported only for a change of metal. A single contact angle, fitted to all pairs, does better, at 0.60. Pairs that reacted in the laboratory were left out, though some are allowed here, such as Ti on MgO. The angle was not scored, and the height and the barrier are unchecked. Three pairs that were found later, on Y₂O₃ and BaTiO₃, were missed by 0.4 to 0.6 J/m², and leave those figures nearly as they are. Only 16 of the listed crystals were compared, so the rest are unchecked, as are films of Sb, Bi and compounds.", "properties": {"work of adhesion": {"bar": "missed, with an error in a change of 0.73 J/m² where at most 0.45 was allowed, and 73% of signs right where 80% were needed", "least_change_taken_as_resolved": "0.8 J/m²"}}, "failed": {"a work of adhesion's change between two substrates": "an error in a change of 0.68 J/m², against a bar of 0.45 and 0.60 for predicting no change"}}, "warnings": ["A barrier below about 1 eV may be no barrier at all, since r²SCAN's Fermi level stops near its own conduction edge, which lies up to 0.8 eV below HSE06's."], "caution": "Some of these results are doubtful; see the notes after them.", "work_of_adhesion_J_per_m2": 0.78, "work_to_part_J_per_m2": 0.78, "work_to_part_before_sides_relax_J_per_m2": 1.81, "work_to_part_by_PET_MAD_J_per_m2": 0.61, "given_back_as_sides_relax_J_per_m2": {"film": 0.18, "ceramic": 0.85}, "contact_angle_degrees": 142, "metal_surface_energy_J_per_m2": 3.64, "ceramic_surface_energy_mean_of_both_faces_J_per_m2": 1.4, "first_layer_above_highest_ceramic_atom_angstrom": 2.11, "first_layer_to_nearest_ceramic_atom": {"Os–Ba": {"least_angstrom": 3.36, "mean_angstrom": 3.69, "film_atoms": 15, "film_atoms_near_the_least": 6, "near_means_within_angstrom": 0.35}, "Os–O": {"least_angstrom": 1.88, "mean_angstrom": 3.36, "film_atoms": 15, "film_atoms_near_the_least": 2, "near_means_within_angstrom": 0.35}, "Os–Sn": {"least_angstrom": 5.18, "mean_angstrom": 5.58, "film_atoms": 15, "film_atoms_near_the_least": 8, "near_means_within_angstrom": 0.35}}, "in_the_top_angstrom_of_a_cell_of_the_bare_face": "1 O and 1 Ba", "area_angstrom2": 101.8, "film_principal_strains": [0.045, 0.0056], "angle_as_laid_between_film_shortest_in_plane_bond_and_face_shortest_repeat_degrees": 0.0, "k_mesh": [3, 2, 1], "electron_barrier_with_HSE06_edges_eV": -0.3, "ceramic_HSE06_gap_on_its_mesh_eV": 2.64, "barrier_range_over_the_middle_atoms_eV": 0.92, "barrier_definition": "The bulk's HSE06 conduction edge, lined up on the electrostatic potential at the slab's middle atoms, less the slab's r²SCAN+rVV10 Fermi level. The range is the span of those atoms' line-ups. That span is between single sites of a thin, relaxed slab, and isn't the mean's error. In 173 test designs the innermost atoms alone moved the mean by at most about 0.25 eV.", "bulk_HSE06_and_r2SCAN_edges_seconds_on_16_CPUs": 5, "structure_relaxed_by_PET_MAD": {"cell_angstrom": [[-8.237, 0.0, 0.0], [-4.118, -12.355, 0.0], [0.0, 0.0, 26.824]], "elements": ["Ba", "Ba", "Ba", "Ba", "Ba", "Ba", "O", "O", "O", "O", "O", "O", "Sn", "Sn", "Sn", "Sn", "Sn", "Sn", "O", "O", "O", "O", "O", "O", "O", "O", "O", "O", "O", "O", "Ba", "Ba", "Ba", "Ba", "Ba", "Ba", "O", "O", "O", "O", "O", "O", "Sn", "Sn", "Sn", "Sn", "Sn", "Sn", "O", "O", "O", "O", "O", "O", "O", "O", "O", "O", "O", "O", "Os", "Os", "Os", "Os", "Os", "Os", "Os", "Os", "Os", "Os", "Os", "Os", "Os", "Os", "Os", "Os", "Os", "Os", "Os", "Os", "Os", "Os", "Os", "Os", "Os", "Os", "Os", "Os", "Os", "Os", "Os", "Os", "Os", "Os", "Os", "Os", "Os", "Os", "Os", "Os", "Os", "Os", "Os", "Os", "Os", "Os", "Os", "Os", "Os", "Os", "Os", "Os", "Os", "Os", "Os", "Os", "Os", "Os", "Os", "Os"], "positions_angstrom": [[-8.044, -8.237, 11.724], [-8.205, -4.029, 11.694], [-4.3, -8.242, 11.727], [-4.165, -4.037, 11.692], [-8.196, -12.432, 11.684], [-4.166, -12.424, 11.686], [-6.172, -10.227, 11.656], [-6.173, -6.245, 11.66], [-10.337, -10.639, 12.81], [-10.327, -5.662, 12.811], [-2.062, -1.991, 11.638], [-6.18, -2.109, 11.645], [-6.176, -10.298, 9.63], [-6.176, -6.169, 9.635], [-10.294, -10.278, 9.522], [-2.058, -6.188, 9.521], [-2.06, -2.052, 9.615], [-6.179, -2.062, 9.619], [-8.301, -10.251, 9.773], [-8.302, -6.22, 9.775], [-4.051, -10.245, 9.768], [-4.051, -6.226, 9.77], [-4.12, -2.053, 9.584], [-8.237, -2.057, 9.585], [-6.178, -8.235, 9.564], [-6.176, -4.142, 9.588], [-10.289, -8.234, 9.98], [-2.058, -4.182, 9.769], [-2.057, 0.029, 9.585], [-6.177, 0.071, 9.775], [-8.237, -8.237, 7.528], [-8.237, -4.118, 7.528], [-4.118, -8.237, 7.528], [-4.118, -4.118, 7.528], [-4.118, 0.0, 7.528], [0.0, 0.0, 7.528], [-6.178, -10.296, 7.528], [-6.178, -6.177, 7.528], [-10.296, -10.296, 7.528], [-2.059, -6.177, 7.528], [-2.059, -2.059, 7.528], [-6.178, -2.059, 7.528], [-6.177, -10.296, 5.517], [-6.177, -6.178, 5.517], [-10.296, -10.296, 5.517], [-10.296, -6.178, 5.517], [-2.059, -2.06, 5.517], [-6.177, -2.06, 5.517], [-8.236, -10.296, 5.5], [-8.236, -6.178, 5.5], [-4.118, -10.296, 5.5], [-4.118, -6.178, 5.5], [-4.118, -2.059, 5.5], [-8.236, -2.059, 5.5], [-6.177, -8.237, 5.5], [-6.177, -4.119, 5.5], [-10.295, -8.237, 5.5], [-2.059, -4.119, 5.5], [-2.059, -0.0, 5.5], [-6.177, -0.0, 5.5], [-8.957, -3.111, 14.963], [-3.48, -3.111, 14.963], [-2.1, -5.69, 14.685], [-6.218, -3.21, 14.962], [-4.888, -5.722, 14.941], [-3.5, -8.146, 14.972], [-7.549, -5.723, 14.943], [-6.217, -8.153, 14.988], [-4.889, -10.575, 14.944], [-8.935, -8.148, 14.971], [-7.549, -10.576, 14.946], [-6.218, -13.104, 14.943], [-10.339, -10.605, 14.684], [-8.952, -13.175, 14.962], [-11.721, -13.175, 14.963], [-2.102, -2.355, 17.04], [-4.851, -2.368, 17.043], [-3.454, -4.854, 16.955], [-7.59, -2.369, 17.043], [-6.22, -4.832, 17.015], [-4.842, -7.284, 17.038], [-8.986, -4.853, 16.956], [-7.598, -7.286, 17.038], [-6.22, -9.78, 17.038], [-10.338, -7.262, 16.991], [-8.988, -9.808, 16.979], [-7.597, -12.236, 17.002], [-3.453, -9.808, 16.978], [-10.338, -12.205, 16.977], [-4.843, -12.234, 17.002], [-8.965, -3.192, 19.169], [-3.474, -3.192, 19.169], [-2.101, -5.663, 19.169], [-6.219, -3.192, 19.169], [-4.846, -5.663, 19.169], [-3.474, -8.134, 19.169], [-7.592, -5.663, 19.169], [-6.219, -8.134, 19.169], [-4.846, -10.604, 19.169], [-8.965, -8.134, 19.169], [-7.592, -10.604, 19.169], [-6.219, -13.076, 19.169], [-10.338, -10.604, 19.169], [-8.965, -13.076, 19.169], [-11.71, -13.076, 19.169], [-2.101, -2.368, 21.324], [-4.847, -2.368, 21.324], [-3.474, -4.839, 21.324], [-7.592, -2.368, 21.324], [-6.219, -4.839, 21.324], [-4.847, -7.31, 21.324], [-8.965, -4.839, 21.324], [-7.592, -7.31, 21.324], [-6.219, -9.781, 21.324], [-10.338, -7.31, 21.324], [-8.965, -9.781, 21.324], [-7.592, -12.252, 21.324], [-3.474, -9.781, 21.324], [-10.338, -12.252, 21.324], [-4.847, -12.252, 21.324]]}, "structure_relaxed_by_DFT": {"cell_angstrom": [[-8.237, 0.0, 0.0], [-4.118, -12.355, 0.0], [0.0, 0.0, 26.824]], "elements": ["Ba", "Ba", "Ba", "Ba", "Ba", "Ba", "O", "O", "O", "O", "O", "O", "Sn", "Sn", "Sn", "Sn", "Sn", "Sn", "O", "O", "O", "O", "O", "O", "O", "O", "O", "O", "O", "O", "Ba", "Ba", "Ba", "Ba", "Ba", "Ba", "O", "O", "O", "O", "O", "O", "Sn", "Sn", "Sn", "Sn", "Sn", "Sn", "O", "O", "O", "O", "O", "O", "O", "O", "O", "O", "O", "O", "Os", "Os", "Os", "Os", "Os", "Os", "Os", "Os", "Os", "Os", "Os", "Os", "Os", "Os", "Os", "Os", "Os", "Os", "Os", "Os", "Os", "Os", "Os", "Os", "Os", "Os", "Os", "Os", "Os", "Os", "Os", "Os", "Os", "Os", "Os", "Os", "Os", "Os", "Os", "Os", "Os", "Os", "Os", "Os", "Os", "Os", "Os", "Os", "Os", "Os", "Os", "Os", "Os", "Os", "Os", "Os", "Os", "Os", "Os", "Os"], "positions_angstrom": [[-8.066, -8.242, 11.704], [-8.205, -4.03, 11.686], [-4.278, -8.244, 11.708], [-4.157, -4.031, 11.688], [-8.199, -12.442, 11.676], [-4.156, -12.44, 11.68], [-6.176, -10.222, 11.622], [-6.177, -6.258, 11.622], [-10.336, -10.592, 12.816], [-10.324, -5.66, 12.797], [-2.062, -1.991, 11.603], [-6.181, -2.111, 11.604], [-6.176, -10.297, 9.62], [-6.177, -6.176, 9.623], [-10.296, -10.283, 9.522], [-2.06, -6.184, 9.522], [-2.06, -2.05, 9.603], [-6.179, -2.069, 9.604], [-8.307, -10.252, 9.739], [-8.308, -6.221, 9.74], [-4.048, -10.249, 9.735], [-4.048, -6.225, 9.737], [-4.12, -2.054, 9.548], [-8.237, -2.057, 9.547], [-6.179, -8.238, 9.516], [-6.178, -4.149, 9.552], [-10.293, -8.236, 9.949], [-2.06, -4.179, 9.731], [-2.06, 0.032, 9.552], [-6.178, 0.068, 9.741], [-8.237, -8.237, 7.528], [-8.237, -4.118, 7.528], [-4.118, -8.237, 7.528], [-4.118, -4.118, 7.528], [-4.118, 0.0, 7.528], [0.0, 0.0, 7.528], [-6.178, -10.296, 7.528], [-6.178, -6.177, 7.528], [-10.296, -10.296, 7.528], [-2.059, -6.177, 7.528], [-2.059, -2.059, 7.528], [-6.178, -2.059, 7.528], [-6.177, -10.296, 5.517], [-6.177, -6.178, 5.517], [-10.296, -10.296, 5.517], [-10.296, -6.178, 5.517], [-2.059, -2.06, 5.517], [-6.177, -2.06, 5.517], [-8.236, -10.296, 5.5], [-8.236, -6.178, 5.5], [-4.118, -10.296, 5.5], [-4.118, -6.178, 5.5], [-4.118, -2.059, 5.5], [-8.236, -2.059, 5.5], [-6.177, -8.237, 5.5], [-6.177, -4.119, 5.5], [-10.295, -8.237, 5.5], [-2.059, -4.119, 5.5], [-2.059, -0.0, 5.5], [-6.177, -0.0, 5.5], [-8.957, -3.117, 14.969], [-3.49, -3.116, 14.97], [-2.1, -5.716, 14.679], [-6.222, -3.174, 14.973], [-4.894, -5.716, 14.951], [-3.509, -8.129, 14.976], [-7.549, -5.717, 14.952], [-6.221, -8.149, 14.989], [-4.895, -10.581, 14.953], [-8.938, -8.131, 14.975], [-7.55, -10.58, 14.954], [-6.221, -13.107, 14.948], [-10.337, -10.59, 14.702], [-8.957, -13.165, 14.969], [-11.726, -13.165, 14.97], [-2.105, -2.374, 17.029], [-4.847, -2.368, 17.03], [-3.452, -4.858, 16.979], [-7.599, -2.368, 17.028], [-6.221, -4.838, 17.005], [-4.841, -7.295, 17.028], [-8.991, -4.858, 16.979], [-7.605, -7.298, 17.028], [-6.222, -9.784, 17.02], [-10.341, -7.279, 17.01], [-8.994, -9.804, 16.991], [-7.601, -12.246, 17.004], [-3.449, -9.805, 16.99], [-10.341, -12.212, 16.998], [-4.843, -12.246, 17.004], [-8.966, -3.201, 19.117], [-3.475, -3.201, 19.117], [-2.102, -5.672, 19.117], [-6.22, -3.201, 19.117], [-4.847, -5.672, 19.117], [-3.475, -8.143, 19.117], [-7.593, -5.672, 19.117], [-6.22, -8.143, 19.117], [-4.847, -10.614, 19.117], [-8.966, -8.143, 19.117], [-7.593, -10.614, 19.117], [-6.22, -13.085, 19.117], [-10.338, -10.614, 19.117], [-8.966, -13.085, 19.117], [-11.711, -13.085, 19.117], [-2.102, -2.378, 21.273], [-4.847, -2.378, 21.273], [-3.475, -4.848, 21.273], [-7.593, -2.378, 21.273], [-6.22, -4.848, 21.273], [-4.847, -7.32, 21.273], [-8.966, -4.848, 21.273], [-7.593, -7.32, 21.273], [-6.22, -9.79, 21.273], [-10.338, -7.32, 21.273], [-8.966, -9.79, 21.273], [-7.593, -12.261, 21.273], [-3.475, -9.79, 21.273], [-10.338, -12.261, 21.273], [-4.847, -12.261, 21.273]]}, "notes_on_the_results": {"known_limit": "The work to part is the strained film's, while the metal's surface energy is the unstrained one. The contact angle, the cap on the work of adhesion and any interface energy therefore mix the two, and may be biased where the strain changes the film's area by over 5%, as it does in this cell. The size of that bias wasn't calculated. The size of a negative barrier is unsure. Such a value says only that this method finds no barrier, with r²SCAN+rVV10's Fermi level above even HSE06's bulk conduction edge. On this face the value doesn't converge with the slab's thickness, as the ceramic's edge slopes right through the slab, perhaps because the film charges its tin-ended far face. ", "warnings": ["This interface has reacted: the film has pulled 2 O out of place, breaking each one's shortest bond to the ceramic. So these works are not those of an intact interface.", "The ceramic's top, from which the height is taken, is at its highest O, and 1.16 Å above the bare face's. Of the atoms in its outer 1 Å, 2 of 6 O have risen by 1.14 to 1.16 Å and 6 of 6 Ba have risen by 0.14 to 0.17 Å. The rest have kept their heights within 0.1 Å."]}, "run_times": ["search of a film's placings with PET-MAD (120 atoms): 124 s on 16 vCPUs (AMD EPYC).", "r²SCAN+rVV10 relaxation of a slab, 5 runs (60 to 120 atoms): 42 to 670 s each on 16 vCPUs (AMD EPYC, Intel Xeon).", "r²SCAN+rVV10 levels of a slab (120 atoms): 77 s on 16 vCPUs (AMD EPYC)."]}